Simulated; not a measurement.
{"formula": "Ca2CuF6", "space_group": "P4_2/mnm", "property": "band gap and magnetic moments under pressure", "method": {"name": "r²SCAN, from cells of slightly less and more volume with the shape and atoms relaxed, at 0 K", "program": "dft", "known_error": "In our tests of r²SCAN on nine mostly stiff crystals without moments, the gap's dE/d ln V was on average 1.0 eV from the measured one and its dE/dP 7 meV per GPa, though a soft crystal's error per GPa can be many times that, and those tests say nothing of a magnet's slopes."}, "notes": ["The remaining notes are on the crystal's structure and ground state.", "r²SCAN can choose the wrong magnetic order, or give one to a crystal that really has none."], "caution": "Some of these results are doubtful; see the notes after them.", "structure": {"cell": {"a": 4.955, "c": 10.362}, "sites": [["Ca", "4e", 0, 0, 0.3339], ["Cu", "2a", 0, 0, 0], ["F", "4f", 0.2753, 0.2753, 0], ["F", "8j", 0.313, 0.313, 0.3421]], "relaxed_in": "r²SCAN", "starting_structure": "a calculated one from the Alexandria database"}, "values": {"gap_slope_with_pressure_meV_per_GPa": -1.9, "gap_slope_with_log_volume_eV": 0.16, "least_direct_gap_slope_with_log_volume_eV": 0.16, "log_moment_slope_with_log_volume": 0.0, "hydrostatic_bulk_modulus_GPa": 84.1}, "ground_state": {"method": "r²SCAN", "program": "dft", "energy_above_hull_meV_per_atom": 104, "band_gap_eV": 1.11, "magnetic_order": "ferromagnetic", "kind_of_order_is_decided_in_this_method": false}, "notes_on_the_results": {"notes": ["With 2% less and more volume (steps of 0.02 in ln V), and the shape and atoms relaxed, in the same magnetic order, the pressure changes by +1.76 and −1.61 GPa, which is a bulk modulus of 84.1 GPa. Each 1% of volume changes a by 0.39% and c by 0.22%.", "The r²SCAN gap changes by −3 meV when squeezed and by +3 meV when stretched, so dE/d ln V is 0.16 eV and dE/dP is −1.9 meV per GPa.", "The gap stays direct, so the least direct gap has nearly the same slope.", "The integral of the spin density's size, which is 0.12 μB per atom, changes by 0.00% when squeezed and by 0.00% when stretched, so d ln m/d ln V is 0.00. The net moment doesn't change.", "A small strain leads to a lower energy, so the structure may be unstable, and these results are for it with its symmetry kept.", "A slope of under 1 eV in the volume is within the method's error, so even its sign is unsure.", "The remaining notes are on the crystal's structure and ground state.", "Another structure of this formula, one built by analogy with a form of Sr₂CuF₆, in space group Cmce, lies 100 meV per atom below the crystal.", "The magnetic order is undecided, since the lowest states are too close to rank with confidence.", "The gap depends on the order: in r²SCAN and on the same k-points, another state, with opposed spins and no net moment, has a gap that is 0.09 eV wider.", "Without a U, the gap in r²SCAN of a compound with moments on an open d shell can be several times too narrow."]}, "run_times": {"this_property": ["r²SCAN relaxation in a fixed cell, 5 runs (18 atoms, 144 k-points, spin-polarised): from 15 s (1 step) to 40 s (4 steps) on 16 vCPUs (Intel Xeon), summing to 2.0 min.", "r²SCAN single point with band energies, 3 runs (18 atoms, 144 k-points, spin-polarised): from 7 s to 18 s (both of those: bands at 15 k-points) on 16 vCPUs, summing to 42 s.", "Together these used 43 vCPU-minutes."]}}